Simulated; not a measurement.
{"formula": "Tl2CrS3", "space_group": "C2/c", "property": "effective masses", "method": {"name": "r²SCAN+rVV10 without spin–orbit coupling or phonons, as the bare bands' conductivity masses, averaged over each edge's carriers at 300 K", "program": "The DFT code and BoltzTraP2 26.3.1", "known_error": "We have no test on magnets, whose masses depend strongly on the functional."}, "notes": ["A carrier's mass is the harmonic mean over directions.", "The distance to the next band is the least at one k-point, among the states within 0.1 eV of the edge.", "The masses are averaged over magnetic domains.", "The moments are held in their order, which a real crystal may have lost at 300 K. Another order, even of nearly the same energy, can halve or double a heavy mass.", "The remaining notes are on the crystal's structure and ground state.", "Without a U, the gap in r²SCAN+rVV10 of a compound with moments on an open d shell can be several times too narrow.", "r²SCAN+rVV10 can choose the wrong magnetic order, or give one to a crystal that really has none."], "caution": "Some of these results are doubtful; see the notes after them.", "structure": {"cell": {"a": 12.104, "b": 7.649, "c": 6.45, "beta": 98.53}, "sites": [["Tl", "8f", 0.1622, 0.1453, 0.1637], ["Cr", "4e", 0, 0.574, 0.25], ["S", "4e", 0, 0.8609, 0.25], ["S", "8f", 0.1231, 0.4434, 0.4917]], "relaxed_in": "r²SCAN+rVV10", "starting_structure": "a calculated one from the Alexandria database"}, "values": {"electron_mass_mₑ": 1.8, "electron_masses_by_direction_mₑ": {"at 4° from c": 0.84, "along b": 3.1, "at 4° from the normal to the bc plane": 6.7}, "electron_density_of_states_mass_mₑ": 3.6, "effective_density_of_conduction_states_at_300_K_per_cm3": 1.7e+20, "distance_to_the_next_conduction_band_of_its_spin_eV": 0.0, "hole_mass_mₑ": 0.75, "hole_masses_by_direction_mₑ": {"at 25° from c": 0.37, "at 4° from [101]": 1.4, "along b": 1.6}, "hole_density_of_states_mass_mₑ": 0.89, "effective_density_of_valence_states_at_300_K_per_cm3": 2.1e+19, "distance_to_the_next_valence_band_of_its_spin_eV": 0.17}, "ground_state": {"method": "r²SCAN+rVV10", "program": "dft", "energy_above_hull_meV_per_atom": 111, "magnetic_order": "antiferromagnetic"}, "notes_on_the_results": {"notes": ["The gap of these bands, 0.32 eV, is well under HSE06's, 0.69, but HSE06 can overstate the gaps of such compounds, so either may be the nearer.", "The real crystal may be a metal, without these band edges.", "The magnetic cell is twice as large as the crystal's primitive cell. That folds the bands, so the next band can be the same one, brought from another wavevector."]}, "run_times": {"this_property": ["r²SCAN+rVV10 single point with band energies, 7 runs (24 atoms, 192 k-points, spin-polarised): from 61 s (bands at 1 k-point) to 4.2 min (bands at 268 k-points) on 16 vCPUs (Intel Xeon), summing to 17 min.", "BoltzTraP2, band interpolation and Boltzmann transport (24 atoms, 12 bands, 637 irreducible k-points): 29 s on 4 vCPUs (Intel Xeon).", "Together these used 4.6 vCPU-hours."]}}